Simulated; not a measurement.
{"formula": "Ag2Zn3Ga8", "space_group": "Cmmm", "property": "electric field gradients and quadrupole couplings", "method": {"name": "r²SCAN", "program": "dft", "known_error": "In our tests on 74 crystals, 83 quadrupole couplings of various elements lay typically 10% from the measured ones, and within 25% four times in five, though small ones can be far off."}, "notes": ["The gradients are for atoms at rest. Vzz is the tensor's principal value of largest size. A coupling is the size of eQVzz/h, for the isotope's tabulated quadrupole moment Q (Stone, IAEA, INDC(NDS)-0833, 2021). A site's number counts its element's sites in the structure's order."], "caution": "Some of these results are doubtful; see the notes after them.", "values": {"sites": {"Ag": {"Vzz_1e21_V_per_m2": 2.82, "asymmetry": 0.83}, "Zn1": {"Vzz_1e21_V_per_m2": -0.94, "asymmetry": 0.65, "isotope": "67Zn", "quadrupole_coupling_size_MHz": 2.77, "highest_NQR_line_MHz": 0.777}, "Zn2": {"Vzz_1e21_V_per_m2": 0.73, "asymmetry": 0.09, "isotope": "67Zn", "quadrupole_coupling_size_MHz": 2.16, "highest_NQR_line_MHz": 0.646}, "Ga1": {"Vzz_1e21_V_per_m2": -1.59, "asymmetry": 0.21, "Vzz_axis": "along c", "isotope": "69Ga", "quadrupole_coupling_size_MHz": 6.57, "highest_NQR_line_MHz": 3.31}, "Ga2": {"Vzz_1e21_V_per_m2": 3.0, "asymmetry": 0.37, "Vzz_axis": "along c", "isotope": "69Ga", "quadrupole_coupling_size_MHz": 12.4, "highest_NQR_line_MHz": 6.34}, "Ga3": {"Vzz_1e21_V_per_m2": -3.68, "asymmetry": 0.15, "Vzz_axis": "towards a neighbouring Ag", "isotope": "69Ga", "quadrupole_coupling_size_MHz": 15.2, "highest_NQR_line_MHz": 7.63}}}, "structure": {"cell": {"a": 8.195, "b": 14.464, "c": 3.959}, "sites": [["Ag", "4i", 0, 0.2737, 0], ["Zn", "2a", 0, 0, 0], ["Zn", "4h", 0.2222, 0, 0.5], ["Ga", "4j", 0, 0.1455, 0.5], ["Ga", "4j", 0, 0.4037, 0.5], ["Ga", "8p", 0.2319, 0.1323, 0]], "relaxed_in": "r²SCAN", "starting_structure": "a calculated one from the Alexandria database"}, "ground_state": {"method": "r²SCAN", "program": "dft", "energy_above_hull_meV_per_atom": 108, "magnetic_order": "none"}, "notes_on_the_results": {"notes": ["At Ga1, a coarser mesh of k-points changes the gradient by 12%.", "By Löwdin's projections, Ga1's p orbital along the axis of Vzz holds 0.78 electrons, and the two across it 0.81 each on average; Ga2's p orbital along the axis of Vzz holds 0.61 electrons, and the two across it 0.74 each on average; Ga3's p orbital along the axis of Vzz holds 0.82 electrons, and the two across it 0.72 each on average. These counts move charge from anions to cations, so they compare only between sites with like neighbours, and to about 0.03 electron. In our tests an imbalance of under 0.2 electron followed the gradient poorly.", "At Ag, Zn1 and Zn2, a coarser mesh of k-points may change the gradient by up to a quarter, or by 0.04 × 10²¹ V/m² where it is small.", "Where the asymmetry is near 1, Vzz's sign and axis say little.", "The remaining notes are on the crystal's structure and ground state.", "The crystal's relaxation began in space group C2/m with 13 atoms in the primitive cell, and ended within 0.03 Å of the higher symmetry of space group Cmmm."]}, "run_times": {"this_property": ["r²SCAN single point with electric field gradients, 2 runs (13 atoms): 18 s (384 k-points) and 34 s (864 k-points) on 16 vCPUs (AMD EPYC).", "r²SCAN single point (13 atoms, 384 k-points): 22 s on 16 vCPUs (AMD EPYC).", "Together these used 20 vCPU-minutes."]}}